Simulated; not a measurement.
{"formula": "Pd6Pt5Sn", "space_group": "Cmmm", "property": "orbital make-up of the electronic states", "method": {"name": "r²SCAN, with Löwdin's projections of the states", "program": "our DFT code", "known_error": "In our tests on 61 crystals, our DFT code and VASP agreed within 0.05 eV on a centre and 1 point on a share nine times in ten, but another choice of orbitals often changes a share by 10 to 60% of itself, and typically moves a centre by 0.1 eV, or by 0.3 for an early metal's d and 0.7 for a metal's p."}, "notes": ["Our DFT code projects the states on free atoms' orbitals, made orthogonal by Löwdin's method, and our own script averages over energy, so counts and shares are approximate.", "A shell's centre is the mean energy of the middle 80% of its filled states, over all its element's atoms, and its marks are the means around their 10% and 90% points. Its count includes its share of the bonds, so a formally empty shell has one too.", "Energies are from the Fermi level, and states are counted down to −12 eV, or −17 for Sn 5s and Sn 5p. A shell may have gaps between its marks, so its centre is a mean and needn't be a level. Weight in a distant band can pull a mark far out, and the centre too.", "Densities of states are of both spins, and are converged to about 5%, except beside narrow peaks and in dips. Those at the Fermi level are averaged over about 0.1 eV, so beside a steep edge they take in its tail.", "The rest of the states lies in shells that aren't named, such as most elements' outer s, or in no orbital, as between the atoms. Most metals' empty p shells aren't projected on, so their neighbours' counts and shares take in part of that weight.", "These states are calculated without spin–orbit coupling, which would split Pt 5d and Sn 5p."], "values": {"filled_shells": {"Pd 4d": {"electrons_per_atom": 9.3, "centre_eV": -2.76, "lower_mark_eV": -5.1, "upper_mark_eV": -0.6}, "Pt 5d": {"electrons_per_atom": 9.0, "centre_eV": -2.99, "lower_mark_eV": -5.3, "upper_mark_eV": -0.5}, "Sn 5s": {"electrons_per_atom": 1.3, "centre_eV": -8.55, "lower_mark_eV": -9.9, "upper_mark_eV": -2.8}, "Sn 5p": {"electrons_per_atom": 2.5, "centre_eV": -4.6, "lower_mark_eV": -6.7, "upper_mark_eV": -1.6}}, "states_at_the_fermi_level_per_eV_per_atom": 1.04, "mean_states_per_eV_per_atom_in_ranges_from_the_fermi_level": {"−1.5 to 0 eV": 1.48, "−0.3 to 0 eV": 1.46, "0 to 0.3 eV": 0.83, "0 to 1.5 eV": 0.44}, "shares_at_the_fermi_level_percent": {"Pd 4d": 46, "Pt 5d": 46, "Sn 5p": 1, "Sn 5s": 1, "the rest": 6}, "states_at_the_fermi_level_per_eV_per_atom_of_its_element": {"Pd 4d": 0.96, "Pt 5d": 1.15, "Sn 5s": 0.1, "Sn 5p": 0.15}}, "structure": {"cell": {"a": 3.955, "b": 11.874, "c": 7.857}, "sites": [["Pd", "4k", 0, 0, 0.2511], ["Pd", "8n", 0, 0.3326, 0.2488], ["Pt", "2b", 0.5, 0, 0], ["Pt", "4i", 0, 0.1651, 0], ["Pt", "4j", 0, 0.1672, 0.5], ["Sn", "2c", 0.5, 0, 0.5]], "relaxed_in": "r²SCAN", "starting_structure": "a calculated one from the Alexandria database"}, "ground_state": {"method": "r²SCAN", "program": "our DFT code", "energy_above_hull_meV_per_atom": 15, "magnetic_order": "none"}, "notes_on_the_results": {"notes": ["Within 1.5 eV of the Fermi level the density of states, per eV and atom and averaged over about 0.1 eV, is highest (1.79) at −0.40 eV. Within 1.5 eV of the Fermi level it is lowest (0.29) at the upper end of that range."]}, "run_times": {"this_property": ["Our DFT code, r²SCAN single point with density of states (12 atoms, 500 k-points, 2,916-point k-mesh for the density of states): 44 s on 16 vCPUs (AMD EPYC)."]}}